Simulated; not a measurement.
{"material": "amorphous SiO₂/largely crystalline HfO₂ with an oxide layer of 50% P and 50% Y", "family": "dipole layers between amorphous silica and largely crystalline hafnia", "design": {"dopant": "P", "codopant": "Y", "share": 50}, "added_cations_1e14_per_cm2": {"P": 3.63, "Y": 3.63}, "method": "Learned potentials made this structure. NEP89 quenched the two films, and PET-MAD relaxed them, and then, with every mass set to 25 u, melted the middle of the stack at 5000 K, held it at 3200 K for 4.5 ps, cooled it to 1400 K in 9 ps and then to 100 K, and relaxed it. r²SCAN at 500 eV (PAW, Γ point, dipole correction) then relaxed it for up to 12 steps, towards 0.12 eV/Å. Atoms tagged 0 stayed where the potentials put them, and those tagged 2 moved as one body. A threshold shift is the vacuum step of a blank, which is the same stack with a layer of HfO₂, less this stack's. In trials with P alone, no chain of bonds joined the silica to the hafnia in 3 of 16 cells. The shift of such a cell is that of two separate faces with the oxide between them, and not of a bonded gate stack.", "check_against_measurements": "This method missed its check: for six elements, differences between mean shifts were 0.32 V off, where 0.25 was allowed and predicting no change gives 0.44. That supports a large change's direction, and not its size. The other quantities are unchecked. No measured shift was compared for P. Measured with Y alone, in other stacks: −0.14 V for 0.1 nm of its oxide, and −0.22 V for 0.7 nm (Zheng et al., IEEE Transactions on Electron Devices, 2022).", "limits": "There is no silicon channel, gate metal or fixed charge, and the layer was put at the interface by hand. The potentials have no explicit long-range electrostatics. PET-MAD's energies favour large dipoles more than r²SCAN's do, so it probably exaggerates differences between layers. The slab's free faces can set its gap.", "note": "This is one small glass. Its step scatters by about 0.8 V from glass to glass, so only the mean of many is a prediction. A state's shares are as the DFT code divides it among the atoms, and another division would give other shares.", "caution": "Some of these results are doubtful; see the notes after them.", "zero_of_the_shifts": "The blank only adds HfO₂ to HfO₂, which should shift nothing, yet its vacuum step lies 0.26 ± 0.05 V from that of the stack with no layer, for an unknown cause. So the zero of these shifts is unsure by about that much, and those from the blank were mostly more negative than the measured ones.", "threshold_shift_of_all_cells_V": {"mean": -0.352, "standard_error": 0.103, "cells": 126, "mean_from_the_stack_with_no_layer": -0.091}, "r2SCAN": {"vacuum_step_hafnia_less_silica_eV": 0.426, "slab_gap_eV": 3.394, "highest_filled_state_shares": {"O": 0.94, "Si": 0.0, "Hf": 0.05, "P": 0.0, "Y": 0.01}, "lowest_empty_state_shares": {"O": 0.71, "Si": 0.28, "Hf": 0.0, "P": 0.0, "Y": 0.01}, "threshold_shift_V": -2.052, "largest_force_left_eV_per_angstrom": 0.209, "dopants": {"P": {"effective_coordination_number": 3.94, "oxygen_bond_angstrom": 1.538, "share_of_its_oxygens_on_Si": 0.12, "share_of_its_oxygens_on_Hf": 0.62}, "Y": {"effective_coordination_number": 5.05, "oxygen_bond_angstrom": 2.243, "share_of_its_oxygens_on_Si": 0.16, "share_of_its_oxygens_on_Hf": 0.63}}, "Si_O_Si_bridges": 45, "oxygens_on_one_Si": 5, "O_O_bonds": 0}, "structure_from_the_learned_potentials": {"cell_angstrom": [10.5, 10.5, 30.0], "elements": "O Si O O O O O O O O O O O Si Si Si O O Si Si O O O O Si Si O Si Si O Si O Si O O O O Si O Si Si O O O Si O O O O O Si O O O O O O O Si O Si O Si O O Si Si Si Si O O O O Hf O O O Hf O O O Hf O O Hf O O Hf Hf O O Hf O O O O Hf O O O O Hf Hf O Hf O Hf Hf O Hf O O O Hf O O Hf O O Hf O O O Hf Hf O Hf O O O O Hf Hf O O Hf O O O O O Hf O O O O O O O P O Y P P O Y O O O P O O O O Y Y O O", "tags": "100110001110111100110010000011100110110001111101011010011110000111001100121121222111221122211111122121222221211212221121221121112212211221112221111111111111111111111111", "positions_angstrom": [[8.159, 0.292, 14.373], [8.002, 7.991, 6.139], [7.133, 3.147, 7.51], [7.863, 6.596, 9.612], [1.608, 6.268, 11.098], [8.863, 3.274, 5.602], [6.727, 7.056, 5.752], [1.797, 2.548, 8.589], [9.811, 7.267, 12.09], [3.868, 6.802, 15.072], [4.208, 5.032, 12.847], [3.029, 1.208, 6.675], [9.707, 10.013, 12.357], [6.475, 10.005, 11.743], [9.704, 3.271, 11.97], [4.655, 6.33, 13.754], [7.755, 9.486, 5.477], [6.931, 1.698, 5.253], [4.632, 4.462, 11.401], [3.923, 8.969, 12.389], [6.109, 5.636, 7.885], [7.339, 0.576, 7.613], [0.69, 4.483, 9.561], [2.779, 5.827, 8.49], [5.842, 5.8, 6.298], [6.678, 1.872, 8.38], [9.803, 2.257, 8.058], [6.895, 0.259, 6.055], [4.764, 9.116, 9.594], [1.077, 6.493, 13.83], [0.536, 6.189, 12.355], [10.271, 7.116, 8.27], [10.006, 3.238, 6.739], [3.65, 9.076, 10.769], [5.446, 3.027, 11.667], [5.298, 10.439, 6.057], [5.708, 5.324, 10.522], [6.939, 2.543, 11.361], [10.113, 4.796, 7.185], [2.876, 5.554, 6.891], [8.895, 7.682, 8.928], [7.167, 2.118, 9.857], [8.096, 3.553, 11.808], [6.006, 10.047, 10.197], [9.121, 8.642, 11.652], [7.527, 8.815, 12.031], [8.03, 8.326, 7.724], [3.265, 4.289, 10.54], [1.516, 6.285, 6.306], [2.669, 9.256, 13.298], [8.881, 0.715, 13.031], [4.183, 9.732, 8.222], [7.38, 0.985, 12.075], [0.881, 2.665, 6.09], [4.234, 6.1, 6.167], [9.277, 8.782, 10.049], [4.618, 7.521, 12.641], [5.19, 10.025, 12.682], [2.098, 5.252, 9.891], [3.01, 3.944, 6.697], [10.464, 6.344, 6.846], [6.355, 4.455, 5.483], [4.367, 0.51, 7.26], [10.429, 4.632, 12.385], [10.279, 2.445, 10.677], [6.266, 6.302, 9.347], [2.219, 2.569, 7.009], [7.271, 3.165, 5.897], [0.352, 2.908, 9.232], [5.39, 7.658, 9.349], [9.401, 7.14, 5.84], [5.075, 1.674, 8.163], [5.607, 0.782, 19.491], [9.169, 9.994, 24.319], [1.665, 9.105, 18.807], [0.321, 7.832, 16.227], [5.669, 8.53, 22.926], [9.191, 0.991, 20.505], [2.169, 0.753, 22.739], [2.17, 3.279, 22.927], [7.42, 0.787, 24.695], [9.962, 2.624, 17.682], [9.693, 2.086, 13.106], [9.358, 8.167, 18.611], [7.418, 7.412, 23.216], [3.917, 6.038, 24.687], [8.777, 5.923, 19.625], [5.755, 2.658, 20.281], [2.17, 9.996, 24.32], [3.92, 8.846, 24.747], [9.167, 0.748, 22.736], [5.6, 9.636, 20.588], [7.184, 7.466, 21.124], [6.71, 4.469, 20.46], [3.554, 9.138, 16.94], [6.196, 5.906, 14.119], [10.114, 9.361, 17.379], [3.919, 0.788, 24.69], [2.169, 8.528, 22.928], [0.743, 1.931, 20.987], [5.67, 6.004, 22.734], [2.678, 3.499, 20.054], [3.919, 2.163, 23.22], [9.169, 3.274, 22.931], [5.669, 4.747, 24.316], [7.416, 3.598, 24.746], [3.918, 7.414, 23.217], [7.503, 4.674, 18.375], [7.418, 8.846, 24.742], [4.842, 7.423, 17.531], [3.8, 2.209, 21.143], [0.42, 3.595, 24.746], [3.265, 6.684, 18.322], [5.67, 9.997, 24.319], [9.171, 8.525, 22.928], [0.416, 6.036, 24.696], [9.047, 8.185, 20.491], [4.16, 7.488, 21.157], [9.172, 5.997, 22.735], [1.899, 0.189, 20.675], [2.163, 6.002, 22.737], [3.92, 3.597, 24.745], [9.305, 3.18, 19.622], [9.726, 4.824, 20.812], [0.419, 7.408, 23.221], [5.473, 8.581, 18.971], [5.568, 6.148, 20.544], [9.296, 4.485, 17.294], [0.42, 8.845, 24.747], [7.418, 6.039, 24.687], [9.882, 0.726, 18.533], [2.169, 4.746, 24.319], [7.418, 2.16, 23.221], [1.099, 4.832, 20.268], [3.802, 5.02, 20.621], [0.42, 2.16, 23.22], [5.669, 3.28, 22.925], [7.501, 1.994, 21.174], [2.953, 0.631, 18.489], [3.655, 9.934, 20.944], [5.672, 0.754, 22.738], [9.169, 4.745, 24.319], [0.417, 0.785, 24.691], [6.709, 2.863, 18.373], [6.812, 4.912, 16.358], [8.357, 9.84, 16.559], [0.058, 9.856, 20.834], [1.43, 10.224, 16.604], [0.218, 7.178, 21.137], [7.01, 6.127, 15.456], [4.223, 3.194, 18.862], [2.165, 8.179, 15.064], [7.829, 0.608, 15.901], [1.974, 3.393, 16.647], [6.42, 7.375, 16.119], [4.904, 1.709, 17.478], [8.452, 6.285, 15.017], [6.348, 0.788, 16.021], [1.911, 4.885, 16.385], [2.453, 9.903, 17.726], [7.888, 9.919, 20.498], [6.005, 6.057, 18.56], [1.543, 3.112, 18.184], [0.69, 2.783, 15.993], [2.281, 6.781, 20.225], [10.41, 5.741, 15.805], [8.651, 1.825, 16.277], [3.255, 2.685, 16.285]]}, "structure_after_r2SCAN": {"cell_angstrom": [10.5, 10.5, 30.0], "elements": "O Si O O O O O O O O O O O Si Si Si O O Si Si O O O O Si Si O Si Si O Si O Si O O O O Si O Si Si O O O Si O O O O O Si O O O O O O O Si O Si O Si O O Si Si Si Si O O O O Hf O O O Hf O O O Hf O O Hf O O Hf Hf O O Hf O O O O Hf O O O O Hf Hf O Hf O Hf Hf O Hf O O O Hf O O Hf O O Hf O O O Hf Hf O Hf O O O O Hf Hf O O Hf O O O O O Hf O O O O O O O P O Y P P O Y O O O P O O O O Y Y O O", "tags": "100110001110111100110010000011100110110001111101011010011110000111001100121121222111221122211111122121222221211212221121221121112212211221112221111111111111111111111111", "positions_angstrom": [[8.185, 0.17, 14.212], [8.002, 7.991, 6.139], [7.133, 3.147, 7.51], [7.881, 6.59, 9.609], [1.644, 6.294, 11.047], [8.863, 3.274, 5.602], [6.727, 7.056, 5.752], [1.797, 2.548, 8.589], [9.969, 7.375, 12.134], [4.25, 6.629, 15.102], [4.316, 5.056, 12.808], [3.029, 1.208, 6.675], [9.831, 10.125, 12.221], [6.568, 10.029, 11.718], [9.704, 3.319, 11.953], [4.987, 6.242, 13.724], [7.755, 9.486, 5.477], [6.931, 1.698, 5.253], [4.66, 4.447, 11.369], [4.116, 8.878, 12.45], [6.109, 5.636, 7.885], [7.339, 0.576, 7.613], [0.702, 4.482, 9.545], [2.779, 5.827, 8.49], [5.842, 5.8, 6.298], [6.678, 1.872, 8.38], [9.803, 2.257, 8.058], [6.895, 0.259, 6.055], [4.811, 9.122, 9.602], [1.276, 6.339, 13.78], [0.618, 6.203, 12.341], [10.271, 7.116, 8.27], [10.006, 3.238, 6.739], [3.77, 9.003, 10.83], [5.459, 3.007, 11.62], [5.298, 10.439, 6.057], [5.719, 5.315, 10.48], [6.964, 2.559, 11.341], [10.113, 4.796, 7.185], [2.876, 5.554, 6.891], [8.895, 7.682, 8.928], [7.19, 2.143, 9.834], [8.102, 3.594, 11.761], [6.062, 10.063, 10.175], [9.247, 8.709, 11.624], [7.649, 8.866, 11.984], [8.03, 8.326, 7.724], [3.276, 4.278, 10.534], [1.516, 6.285, 6.306], [2.875, 9.013, 13.397], [8.968, 0.749, 12.978], [4.183, 9.732, 8.222], [7.444, 1.022, 12.026], [0.881, 2.665, 6.09], [4.234, 6.1, 6.167], [9.341, 8.782, 10.012], [4.967, 7.501, 12.682], [5.301, 10.036, 12.678], [2.114, 5.242, 9.887], [3.01, 3.944, 6.697], [10.464, 6.344, 6.846], [6.355, 4.455, 5.483], [4.367, 0.51, 7.26], [10.435, 4.682, 12.306], [10.279, 2.458, 10.675], [6.286, 6.31, 9.34], [2.219, 2.569, 7.009], [7.271, 3.165, 5.897], [0.352, 2.909, 9.234], [5.443, 7.68, 9.296], [9.401, 7.14, 5.84], [5.075, 1.674, 8.163], [5.798, 0.1, 19.339], [9.365, 9.242, 24.186], [1.912, 8.462, 18.761], [0.691, 7.158, 16.349], [5.865, 7.778, 22.792], [9.381, 0.321, 20.405], [2.365, 0.001, 22.606], [2.366, 2.526, 22.794], [7.616, 0.035, 24.562], [10.21, 1.998, 17.611], [9.695, 2.163, 13.118], [9.306, 7.65, 18.44], [7.614, 6.659, 23.082], [4.114, 5.286, 24.554], [9.007, 5.251, 19.381], [5.992, 2.058, 20.094], [2.366, 9.243, 24.187], [4.116, 8.094, 24.614], [9.363, -0.005, 22.603], [5.82, 9.082, 20.568], [7.468, 6.688, 21.027], [6.902, 3.864, 20.236], [4.056, 8.926, 17.202], [6.499, 5.674, 13.979], [10.398, 8.726, 17.366], [4.116, 0.036, 24.557], [2.366, 7.776, 22.795], [0.869, 1.162, 20.905], [5.866, 5.252, 22.601], [2.945, 2.803, 19.794], [4.115, 1.411, 23.087], [9.365, 2.521, 22.798], [5.865, 3.995, 24.183], [7.612, 2.845, 24.612], [4.114, 6.662, 23.084], [7.695, 4.048, 18.159], [7.614, 8.093, 24.609], [5.138, 6.9, 17.444], [4.057, 1.604, 20.992], [0.617, 2.842, 24.612], [3.439, 6.239, 18.007], [5.866, 9.244, 24.186], [9.367, 7.772, 22.794], [0.613, 5.284, 24.562], [9.229, 7.517, 20.356], [4.269, 6.719, 21.055], [9.369, 5.245, 22.601], [2.064, -0.545, 20.607], [2.36, 5.25, 22.604], [4.116, 2.845, 24.612], [9.542, 2.524, 19.51], [9.973, 4.238, 20.643], [0.615, 6.656, 23.088], [5.765, 7.69, 19.153], [5.792, 5.597, 20.345], [9.573, 3.842, 17.104], [0.616, 8.092, 24.614], [7.615, 5.286, 24.554], [10.091, 0.066, 18.417], [2.365, 3.994, 24.185], [7.614, 1.408, 23.088], [1.333, 4.105, 20.043], [4.012, 4.374, 20.25], [0.616, 1.407, 23.086], [5.865, 2.528, 22.792], [7.678, 1.313, 21.019], [2.888, 0.169, 18.635], [3.866, 9.238, 20.824], [5.868, 0.002, 22.605], [9.365, 3.993, 24.186], [0.613, 0.033, 24.558], [6.943, 2.222, 18.194], [7.132, 4.411, 16.092], [9.02, 9.294, 16.03], [0.215, 9.096, 20.675], [1.792, 9.567, 16.572], [0.387, 6.39, 20.95], [7.359, 5.708, 15.325], [4.486, 2.468, 18.625], [2.396, 7.799, 15.106], [8.139, 0.024, 15.801], [2.162, 2.508, 16.33], [6.831, 6.904, 16.115], [5.143, 0.91, 17.347], [8.8, 5.837, 14.863], [6.691, -0.161, 16.132], [2.067, 3.926, 15.773], [2.713, 9.393, 17.805], [8.063, 9.238, 20.455], [6.12, 5.341, 18.313], [1.791, 2.58, 17.902], [0.896, 1.738, 15.879], [2.49, 6.066, 20.003], [10.701, 5.172, 15.73], [8.765, 1.292, 16.311], [3.46, 1.78, 16.087]]}, "notes_on_the_results": {"known_limit": "The melt's height was fixed by an assumed volume for each oxide, mostly near its crystal's, so the added thickness largely repeats that input, and says little about which volumes suit a glass. Also, the blank's own HfO₂ opens about two Si–O–Si bridges a cell, and leaves about four more oxygens on one Si, so a gain in bridges against the blank needn't mean that a layer makes any. "}, "run_times": ["melt and quench of 2 cells with the learned potential PET-MAD, 64 runs (168 atoms): 2,067 to 4,628 s each on 4 vCPUs (AMD EPYC, Intel Xeon).", "r²SCAN relaxation, 128 runs (168 atoms): 126 to 1,154 s each on 16 vCPUs (AMD EPYC, Intel Xeon).", "HSE06 single point, 4 runs (168 atoms): 426 to 1,003 s each on 16 vCPUs (AMD EPYC, Intel Xeon)."]}